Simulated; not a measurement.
{"series": "On fluorinated bixbyite Y₂O₃(111), with 3.1 F per nm², one Y atom takes one Cl after another", "what_changes": "their number", "about": "These values are gathered from the members' own records, and the series may have further members that aren't given here. A pair of members is compared in the methods that have both. The methods disagree on it if two put it in opposite orders, each by more than any stated margin, and it's otherwise too close to tell if one is within that margin. Signs are counted likewise. A percentage is null where the mean size is within the margin. Agreement between methods doesn't show that they're right.", "quantities": [{"quantity": "the energy to take up the last ligand from its acid, in eV", "methods_and_checks": ["A model of a step in thermal atomic layer etching. Materials and reagents are varied systematically, so this pair needn't be a known or workable etch. Each value is the energy of its equation's right side less the left, so a large positive one is a very unfavourable step. What isn't in square brackets is a gas. Each gas is the one written molecule, though some would condense or form dimers, as those of Al and Ga do strongly. Plane-wave PAW DFT, with no zero-point terms. Learned potentials proposed the structures, r²SCAN+rVV10 converged them, and any other method is a single point on those. RPBE has no dispersion term, so can put a state that dispersion binds, as it does a large adsorbed molecule, far too high. This sort missed our check against the temperatures at which chlorosilanes and TiCl₄ begin to etch fluoride powders, which tests only an order. Over 17 cases, the energy of an atom's whole removal from one flat face in r²SCAN+rVV10 put 28 of 38 like pairs (74%) in the measured order, where the mark was 75% and chance gives 50%. Those cases rest on seven slabs, and no other ligand or sort of surface was tested. With two or more ligands on the atom, one search alone can miss a far lower form. "], "members": [{"member": "1", "note": "[surface] + HCl → [Y with 1 Cl] + HF.", "r²SCAN+rVV10": -0.01, "HSE06-D3(BJ)": -0.17, "rev-vdW-DF2": 0.04, "RPBE": 0.18, "ωB97M-V": -0.02}, {"member": "2", "note": "[Y with 1 Cl] + HCl → [Y with 2 Cl] + HF. By a learned potential, the surface with 2 Cl on its Y atom and 2 F fewer is metastable by about 0.8 eV.", "r²SCAN+rVV10": 0.06, "HSE06-D3(BJ)": -0.11, "rev-vdW-DF2": 0.1, "RPBE": 0.24, "ωB97M-V": 0.04}, {"member": "3", "note": "[Y with 2 Cl] + HCl → [Y with 3 Cl] + HF. By a learned potential, the surface with 3 Cl on its Y atom and 3 F fewer is metastable by about 1.0 eV.", "r²SCAN+rVV10": 0.11, "HSE06-D3(BJ)": -0.07, "rev-vdW-DF2": 0.14, "RPBE": 0.29, "ωB97M-V": 0.09}], "agreement": {"margin": 0.03, "all methods but RPBE": {"on_each_member's_sign": {"agree": 0, "disagree": 3}, "on_each_pair's_order": {"agree": 3, "disagree": 0}}, "all methods": {"on_each_member's_sign": {"agree": 0, "disagree": 3}, "on_each_pair's_order": {"agree": 3, "disagree": 0}}, "HSE06-D3(BJ) against r²SCAN+rVV10": {"on_each_member's_sign": {"agree": 0, "disagree": 2, "too_close_to_tell": 1}, "on_each_pair's_order": {"agree": 3, "disagree": 0}, "mean_difference": -0.17, "mean_absolute_difference_as_percent_of_the_mean_size": 283.3, "mean_absolute_difference_in_changes_between_members_as_percent_of_their_mean_size": 16.7}, "rev-vdW-DF2 against r²SCAN+rVV10": {"on_each_member's_sign": {"agree": 2, "disagree": 0, "too_close_to_tell": 1}, "on_each_pair's_order": {"agree": 3, "disagree": 0}, "mean_difference": 0.04, "mean_absolute_difference_as_percent_of_the_mean_size": 66.7, "mean_absolute_difference_in_changes_between_members_as_percent_of_their_mean_size": 16.7}, "ωB97M-V against r²SCAN+rVV10": {"on_each_member's_sign": {"agree": 2, "disagree": 0, "too_close_to_tell": 1}, "on_each_pair's_order": {"agree": 3, "disagree": 0}, "mean_difference": -0.0167, "mean_absolute_difference_as_percent_of_the_mean_size": 27.8, "mean_absolute_difference_in_changes_between_members_as_percent_of_their_mean_size": 8.3}, "RPBE against r²SCAN+rVV10": {"on_each_member's_sign": {"agree": 2, "disagree": 0, "too_close_to_tell": 1}, "on_each_pair's_order": {"agree": 3, "disagree": 0}, "mean_difference": 0.183, "mean_absolute_difference_as_percent_of_the_mean_size": 305.6, "mean_absolute_difference_in_changes_between_members_as_percent_of_their_mean_size": 8.3}}}, {"quantity": "the energy for the atom to leave with its ligands, in eV", "methods_and_checks": ["A model of a step in thermal atomic layer etching. Materials and reagents are varied systematically, so this pair needn't be a known or workable etch. Each value is the energy of its equation's right side less the left, so a large positive one is a very unfavourable step. What isn't in square brackets is a gas. Each gas is the one written molecule, though some would condense or form dimers, as those of Al and Ga do strongly. Plane-wave PAW DFT, with no zero-point terms. Learned potentials proposed the structures, r²SCAN+rVV10 converged them, and any other method is a single point on those. RPBE has no dispersion term, so can put a state that dispersion binds, as it does a large adsorbed molecule, far too high. This sort missed our check against the temperatures at which chlorosilanes and TiCl₄ begin to etch fluoride powders, which tests only an order. Over 17 cases, the energy of an atom's whole removal from one flat face in r²SCAN+rVV10 put 28 of 38 like pairs (74%) in the measured order, where the mark was 75% and chance gives 50%. Those cases rest on seven slabs, and no other ligand or sort of surface was tested. With two or more ligands on the atom, one search alone can miss a far lower form. "], "members": [{"member": "1", "note": "[Y with 1 Cl] → [vacancy] + YF₂Cl.", "r²SCAN+rVV10": 8.57, "HSE06-D3(BJ)": 8.43, "rev-vdW-DF2": 7.69, "RPBE": 5.71, "ωB97M-V": 8.86}, {"member": "2", "note": "[Y with 2 Cl] → [vacancy] + YFCl₂. By a learned potential, the surface with 2 Cl on its Y atom and 2 F fewer is metastable by about 0.8 eV.", "r²SCAN+rVV10": 8.55, "HSE06-D3(BJ)": 8.52, "rev-vdW-DF2": 7.7, "RPBE": 5.56, "ωB97M-V": 8.86}, {"member": "3", "note": "[Y with 3 Cl] → [vacancy] + YCl₃. By a learned potential, the surface with 3 Cl on its Y atom and 3 F fewer is metastable by about 1.0 eV.", "r²SCAN+rVV10": 8.51, "HSE06-D3(BJ)": 8.61, "rev-vdW-DF2": 7.69, "RPBE": 5.39, "ωB97M-V": 8.85}], "agreement": {"margin": 0.03, "all methods but RPBE": {"on_each_member's_sign": {"agree": 3, "disagree": 0}, "on_each_pair's_order": {"agree": 0, "disagree": 2, "too_close_to_tell": 1}}, "all methods": {"on_each_member's_sign": {"agree": 3, "disagree": 0}, "on_each_pair's_order": {"agree": 0, "disagree": 3}}, "HSE06-D3(BJ) against r²SCAN+rVV10": {"on_each_member's_sign": {"agree": 3, "disagree": 0}, "on_each_pair's_order": {"agree": 0, "disagree": 2, "too_close_to_tell": 1}, "mean_difference": -0.0233, "mean_absolute_difference_as_percent_of_the_mean_size": 1.1, "mean_absolute_difference_in_changes_between_members_as_percent_of_their_mean_size": 400.0}, "rev-vdW-DF2 against r²SCAN+rVV10": {"on_each_member's_sign": {"agree": 3, "disagree": 0}, "on_each_pair's_order": {"agree": 0, "disagree": 0, "too_close_to_tell": 3}, "mean_difference": -0.85, "mean_absolute_difference_as_percent_of_the_mean_size": 9.9, "mean_absolute_difference_in_changes_between_members_as_percent_of_their_mean_size": 100.0}, "ωB97M-V against r²SCAN+rVV10": {"on_each_member's_sign": {"agree": 3, "disagree": 0}, "on_each_pair's_order": {"agree": 0, "disagree": 0, "too_close_to_tell": 3}, "mean_difference": 0.313, "mean_absolute_difference_as_percent_of_the_mean_size": 3.7, "mean_absolute_difference_in_changes_between_members_as_percent_of_their_mean_size": 83.3}, "RPBE against r²SCAN+rVV10": {"on_each_member's_sign": {"agree": 3, "disagree": 0}, "on_each_pair's_order": {"agree": 2, "disagree": 0, "too_close_to_tell": 1}, "mean_difference": -2.99, "mean_absolute_difference_as_percent_of_the_mean_size": 35.0, "mean_absolute_difference_in_changes_between_members_as_percent_of_their_mean_size": 433.3}}}, {"quantity": "the energy of the whole removal from this site, in eV", "methods_and_checks": ["A model of a step in thermal atomic layer etching. Materials and reagents are varied systematically, so this pair needn't be a known or workable etch. Each value is the energy of its equation's right side less the left, so a large positive one is a very unfavourable step. What isn't in square brackets is a gas. Each gas is the one written molecule, though some would condense or form dimers, as those of Al and Ga do strongly. Plane-wave PAW DFT, with no zero-point terms. Learned potentials proposed the structures, r²SCAN+rVV10 converged them, and any other method is a single point on those. RPBE has no dispersion term, so can put a state that dispersion binds, as it does a large adsorbed molecule, far too high. This sort missed our check against the temperatures at which chlorosilanes and TiCl₄ begin to etch fluoride powders, which tests only an order. Over 17 cases, the energy of an atom's whole removal from one flat face in r²SCAN+rVV10 put 28 of 38 like pairs (74%) in the measured order, where the mark was 75% and chance gives 50%. Those cases rest on seven slabs, and no other ligand or sort of surface was tested. With two or more ligands on the atom, one search alone can miss a far lower form. "], "members": [{"member": "1", "note": "[surface] + HCl → [vacancy] + YF₂Cl + HF.", "r²SCAN+rVV10": 8.56, "HSE06-D3(BJ)": 8.25, "rev-vdW-DF2": 7.74, "RPBE": 5.89, "ωB97M-V": 8.84}, {"member": "2", "note": "[surface] + 2 HCl → [vacancy] + YFCl₂ + 2 HF.", "r²SCAN+rVV10": 8.61, "HSE06-D3(BJ)": 8.24, "rev-vdW-DF2": 7.84, "RPBE": 5.98, "ωB97M-V": 8.88}, {"member": "3", "note": "[surface] + 3 HCl → [vacancy] + YCl₃ + 3 HF.", "r²SCAN+rVV10": 8.68, "HSE06-D3(BJ)": 8.25, "rev-vdW-DF2": 7.97, "RPBE": 6.11, "ωB97M-V": 8.96}], "agreement": {"margin": 0.03, "all methods but RPBE": {"on_each_member's_sign": {"agree": 3, "disagree": 0}, "on_each_pair's_order": {"agree": 0, "disagree": 0, "too_close_to_tell": 3}}, "all methods": {"on_each_member's_sign": {"agree": 3, "disagree": 0}, "on_each_pair's_order": {"agree": 0, "disagree": 0, "too_close_to_tell": 3}}, "HSE06-D3(BJ) against r²SCAN+rVV10": {"on_each_member's_sign": {"agree": 3, "disagree": 0}, "on_each_pair's_order": {"agree": 0, "disagree": 0, "too_close_to_tell": 3}, "mean_difference": -0.37, "mean_absolute_difference_as_percent_of_the_mean_size": 4.3, "mean_absolute_difference_in_changes_between_members_as_percent_of_their_mean_size": 100.0}, "rev-vdW-DF2 against r²SCAN+rVV10": {"on_each_member's_sign": {"agree": 3, "disagree": 0}, "on_each_pair's_order": {"agree": 3, "disagree": 0}, "mean_difference": -0.767, "mean_absolute_difference_as_percent_of_the_mean_size": 8.9, "mean_absolute_difference_in_changes_between_members_as_percent_of_their_mean_size": 91.7}, "ωB97M-V against r²SCAN+rVV10": {"on_each_member's_sign": {"agree": 3, "disagree": 0}, "on_each_pair's_order": {"agree": 3, "disagree": 0}, "mean_difference": 0.277, "mean_absolute_difference_as_percent_of_the_mean_size": 3.2, "mean_absolute_difference_in_changes_between_members_as_percent_of_their_mean_size": 8.3}, "RPBE against r²SCAN+rVV10": {"on_each_member's_sign": {"agree": 3, "disagree": 0}, "on_each_pair's_order": {"agree": 3, "disagree": 0}, "mean_difference": -2.62, "mean_absolute_difference_as_percent_of_the_mean_size": 30.4, "mean_absolute_difference_in_changes_between_members_as_percent_of_their_mean_size": 83.3}}}, {"quantity": "the energy to take up the last ligand from another reagent, in eV", "methods_and_checks": ["A model of a step in thermal atomic layer etching. Materials and reagents are varied systematically, so this pair needn't be a known or workable etch. Each value is the energy of its equation's right side less the left, so a large positive one is a very unfavourable step. What isn't in square brackets is a gas. Each gas is the one written molecule, though some would condense or form dimers, as those of Al and Ga do strongly. Plane-wave PAW DFT, with no zero-point terms. Learned potentials proposed the structures, r²SCAN+rVV10 converged them, and any other method is a single point on those. RPBE has no dispersion term, so can put a state that dispersion binds, as it does a large adsorbed molecule, far too high. This sort missed our check against the temperatures at which chlorosilanes and TiCl₄ begin to etch fluoride powders, which tests only an order. Over 17 cases, the energy of an atom's whole removal from one flat face in r²SCAN+rVV10 put 28 of 38 like pairs (74%) in the measured order, where the mark was 75% and chance gives 50%. Those cases rest on seven slabs, and no other ligand or sort of surface was tested. With two or more ligands on the atom, one search alone can miss a far lower form. "], "members": [{"member": "1", "note": "[surface] + SiCl₄ → [Y with 1 Cl] + SiFCl₃.", "r²SCAN+rVV10": -0.55, "HSE06-D3(BJ)": -0.61, "rev-vdW-DF2": -0.44, "RPBE": -0.28, "ωB97M-V": -0.54}, {"member": "2", "note": "[Y with 1 Cl] + SiCl₄ → [Y with 2 Cl] + SiFCl₃. By a learned potential, the surface with 2 Cl on its Y atom and 2 F fewer is metastable by about 0.8 eV.", "r²SCAN+rVV10": -0.48, "HSE06-D3(BJ)": -0.55, "rev-vdW-DF2": -0.38, "RPBE": -0.22, "ωB97M-V": -0.48}, {"member": "3", "note": "[Y with 2 Cl] + SiCl₄ → [Y with 3 Cl] + SiFCl₃. By a learned potential, the surface with 3 Cl on its Y atom and 3 F fewer is metastable by about 1.0 eV.", "r²SCAN+rVV10": -0.43, "HSE06-D3(BJ)": -0.5, "rev-vdW-DF2": -0.34, "RPBE": -0.17, "ωB97M-V": -0.44}], "agreement": {"margin": 0.03, "all methods but RPBE": {"on_each_member's_sign": {"agree": 3, "disagree": 0}, "on_each_pair's_order": {"agree": 3, "disagree": 0}}, "all methods": {"on_each_member's_sign": {"agree": 3, "disagree": 0}, "on_each_pair's_order": {"agree": 3, "disagree": 0}}, "HSE06-D3(BJ) against r²SCAN+rVV10": {"on_each_member's_sign": {"agree": 3, "disagree": 0}, "on_each_pair's_order": {"agree": 3, "disagree": 0}, "mean_difference": -0.0667, "mean_absolute_difference_as_percent_of_the_mean_size": 13.7, "mean_absolute_difference_in_changes_between_members_as_percent_of_their_mean_size": 8.3}, "rev-vdW-DF2 against r²SCAN+rVV10": {"on_each_member's_sign": {"agree": 3, "disagree": 0}, "on_each_pair's_order": {"agree": 3, "disagree": 0}, "mean_difference": 0.1, "mean_absolute_difference_as_percent_of_the_mean_size": 20.5, "mean_absolute_difference_in_changes_between_members_as_percent_of_their_mean_size": 16.7}, "ωB97M-V against r²SCAN+rVV10": {"on_each_member's_sign": {"agree": 3, "disagree": 0}, "on_each_pair's_order": {"agree": 3, "disagree": 0}, "mean_difference": 0.0, "mean_absolute_difference_as_percent_of_the_mean_size": 1.4, "mean_absolute_difference_in_changes_between_members_as_percent_of_their_mean_size": 16.7}, "RPBE against r²SCAN+rVV10": {"on_each_member's_sign": {"agree": 3, "disagree": 0}, "on_each_pair's_order": {"agree": 3, "disagree": 0}, "mean_difference": 0.263, "mean_absolute_difference_as_percent_of_the_mean_size": 54.1, "mean_absolute_difference_in_changes_between_members_as_percent_of_their_mean_size": 8.3}}}, {"quantity": "the energy of the whole removal from this site by that reagent, in eV", "methods_and_checks": ["A model of a step in thermal atomic layer etching. Materials and reagents are varied systematically, so this pair needn't be a known or workable etch. Each value is the energy of its equation's right side less the left, so a large positive one is a very unfavourable step. What isn't in square brackets is a gas. Each gas is the one written molecule, though some would condense or form dimers, as those of Al and Ga do strongly. Plane-wave PAW DFT, with no zero-point terms. Learned potentials proposed the structures, r²SCAN+rVV10 converged them, and any other method is a single point on those. RPBE has no dispersion term, so can put a state that dispersion binds, as it does a large adsorbed molecule, far too high. This sort missed our check against the temperatures at which chlorosilanes and TiCl₄ begin to etch fluoride powders, which tests only an order. Over 17 cases, the energy of an atom's whole removal from one flat face in r²SCAN+rVV10 put 28 of 38 like pairs (74%) in the measured order, where the mark was 75% and chance gives 50%. Those cases rest on seven slabs, and no other ligand or sort of surface was tested. With two or more ligands on the atom, one search alone can miss a far lower form. "], "members": [{"member": "1", "note": "[surface] + SiCl₄ → [vacancy] + YF₂Cl + SiFCl₃.", "r²SCAN+rVV10": 8.02, "HSE06-D3(BJ)": 7.82, "rev-vdW-DF2": 7.26, "RPBE": 5.43, "ωB97M-V": 8.31}, {"member": "2", "note": "[surface] + 2 SiCl₄ → [vacancy] + YFCl₂ + 2 SiFCl₃.", "r²SCAN+rVV10": 7.52, "HSE06-D3(BJ)": 7.37, "rev-vdW-DF2": 6.88, "RPBE": 5.06, "ωB97M-V": 7.83}, {"member": "3", "note": "[surface] + 3 SiCl₄ → [vacancy] + YCl₃ + 3 SiFCl₃.", "r²SCAN+rVV10": 7.06, "HSE06-D3(BJ)": 6.95, "rev-vdW-DF2": 6.53, "RPBE": 4.72, "ωB97M-V": 7.39}], "agreement": {"margin": 0.03, "all methods but RPBE": {"on_each_member's_sign": {"agree": 3, "disagree": 0}, "on_each_pair's_order": {"agree": 3, "disagree": 0}}, "all methods": {"on_each_member's_sign": {"agree": 3, "disagree": 0}, "on_each_pair's_order": {"agree": 3, "disagree": 0}}, "HSE06-D3(BJ) against r²SCAN+rVV10": {"on_each_member's_sign": {"agree": 3, "disagree": 0}, "on_each_pair's_order": {"agree": 3, "disagree": 0}, "mean_difference": -0.153, "mean_absolute_difference_as_percent_of_the_mean_size": 2.0, "mean_absolute_difference_in_changes_between_members_as_percent_of_their_mean_size": 9.4}, "rev-vdW-DF2 against r²SCAN+rVV10": {"on_each_member's_sign": {"agree": 3, "disagree": 0}, "on_each_pair's_order": {"agree": 3, "disagree": 0}, "mean_difference": -0.643, "mean_absolute_difference_as_percent_of_the_mean_size": 8.5, "mean_absolute_difference_in_changes_between_members_as_percent_of_their_mean_size": 24.0}, "ωB97M-V against r²SCAN+rVV10": {"on_each_member's_sign": {"agree": 3, "disagree": 0}, "on_each_pair's_order": {"agree": 3, "disagree": 0}, "mean_difference": 0.31, "mean_absolute_difference_as_percent_of_the_mean_size": 4.1, "mean_absolute_difference_in_changes_between_members_as_percent_of_their_mean_size": 4.2}, "RPBE against r²SCAN+rVV10": {"on_each_member's_sign": {"agree": 3, "disagree": 0}, "on_each_pair's_order": {"agree": 3, "disagree": 0}, "mean_difference": -2.46, "mean_absolute_difference_as_percent_of_the_mean_size": 32.7, "mean_absolute_difference_in_changes_between_members_as_percent_of_their_mean_size": 26.0}}}]}